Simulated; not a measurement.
{"film": "amorphous InGaZnO₄", "defect": "one added H", "method": "Plane-wave PAW DFT in VASP 6.6.1, with the potentials In_d, Ga_d_GW, Zn, O and H, at 450 eV, in a periodic amorphous cell of about 72 metal atoms, made self-consistent at the one k-point (¼, ¼, ¼). Each run begins with a rough one in PBEsol, which in a charged cell gives a BRMIX warning, as it starts from neutral atoms. Every run is a single point at a structure that r²SCAN relaxed in our DFT code, in a cell that a learned potential had quenched. A defect's structure is a minimum from a search about one site. It needn't be the lowest there, nor its charge the stable one. The cell has one defect for about 100 O, and a uniform background cancels any charge. Its O are matched to the perfect film's by the least movement, which also names any vacant site, and a distance from the defect is from the nearest of that site and its H. r²SCAN and LAK are meta-GGAs, and HSE06 is a screened hybrid. A quadrupole coupling, as NMR sees it, is C_Q = eQV_zz/h, where V_zz is the largest principal value in size of the electric field gradient at the nucleus, with the atoms at rest and no spin. η is that tensor's asymmetry, from 0 to 1, and near 1 the sign of C_Q means little. Q is 2.85783 for ²H, −25.58 for ¹⁷O, 772 for ¹¹⁵In, 107 for ⁷¹Ga and 122 for ⁶⁷Zn, in mb (Pyykkö, Mol. Phys. 116, 1328, 2018), the last good to 8%. The cores are frozen, so their polarisation is left out. The atoms described are any H, any hydroxyl's O, the nearest metal to any H on metal and, where electrons are trapped, the nearby metal or pair of metals whose spheres gain most s electrons in r²SCAN. Beside an H, those must also match the metals that hold the electrons in our DFT code. If that leaves no O or no metal, the most changed one is added, which is that within 4 Å whose 1s level the defect moves most, up or down. In, Ga and Zn count as bonded to O within 2.65, 2.35 and 2.5 Å, and to H within 2.45, 2.2 and 2.25, and H to O within 1.3.", "film's_making": "The film is modelled by 8 cubic, periodic and stoichiometric cells of 168 atoms, with no surface and no hydrogen of their own. A learned potential cooled each from a melt, at 10 K/ps from 1,900 to 700 K, at no pressure. r²SCAN relaxed the cells to zero pressure, though a cube keeps a shear stress of about 1 GPa, and aged them: it put a vacancy (neutral, and +2) or a proton at each O, or a hydride beside each metal atom, relaxed, undid that and relaxed again, and kept any form that was over 0.04 eV lower with no O–O or metal–metal bond. A wider search can still find lower ones. A sputtered or ALD film isn't made so, and its structure may differ.", "known_errors": "Against PySCF's r²SCAN with all electrons in 11 small molecules, the gradients at In, Ga and Zn were on average 10 to 12% too small with the usual potentials, and 2 to 4% with semicore ones, which free the next s and p shells. With either they were about 4% too small at O, and 3% too large at H. In four cells of amorphous InGaZnO₄, semicore potentials raised In's by 10%, Ga's by 9% and Zn's by 4%. No value here is corrected for that. In five defects' cells with the usual potentials, a cutoff of 600 eV or four k-points moved an element's in r²SCAN by under 1% on average. No larger cell was tried, and no second code has repeated a film.", "lab_check": "Against seven measured couplings of Zn, Ga and O in crystalline oxides and hydroxides, r²SCAN's median miss was 20%, which misses our bar of 15%, LAK's 20% and HSE06's 18%. r²SCAN's were 20 to 26% too small at three Ga, 43% at the one Zn, and up to 17% too large at three O. With semicore potentials, which we tried afterwards, its median miss was 18%. We found none at In or H, or in a film.", "series": "Quadrupole couplings: added H atoms in amorphous InGaZnO₄", "cell": {"name": "cell 4, site 122, from a later search", "atoms_with_no_defect": "In24 Ga24 Zn24 O96", "side_Å": 12.96, "film's_density_g/cm³": 5.84}, "charge": "+1", "hydrogen_is": "a hydroxyl", "atoms_within_4_Å_of_the_defect_or_described_below,_by_their_numbers_in_this_cell,_xyz_in_Å": "H 168: 0.00 0.00 0.00; O 89: 0.37 -0.73 -0.52; O 87: -2.37 -0.46 0.07; In 2: -1.48 -0.47 -1.93; Zn 54: 0.38 -2.35 0.76; Zn 69: 2.07 -0.09 -1.44; O 156: -1.31 1.53 -1.60; O 102: 1.52 1.86 1.36; Ga 24: 2.43 0.21 1.46; O 99: 1.29 -0.89 2.40; Zn 68: -0.63 -0.66 2.94; In 9: -2.81 1.29 1.08; O 104: 2.06 1.82 -1.79; O 149: -1.21 -2.30 2.03; O 116: -1.51 1.03 2.76; O 76: 3.28 -0.63 0.07; Zn 49: -0.28 2.53 2.18; O 127: -1.63 3.01 1.01; Zn 52: 1.88 3.06 -0.14; In 16: -2.61 -2.50 0.36; Ga 46: -0.31 2.87 -2.27; O 84: -0.41 -3.74 -0.60; O 131: -2.40 -2.46 -1.78; O 96: 1.98 -0.97 -3.25; O 91: -0.67 -1.16 -3.75", "nuclei": [{"nucleus": "²H of atom 168", "is": "a hydroxyl's H", "neighbours_(and_how_many_O_each_metal_has)": "nearest O at 0.970 and 2.41 Å; its O has Zn at 2.03 Å (4 O), Zn at 2.07 Å (5 O), In at 2.35 Å (6 O)", "C_Q_MHz": {"r²SCAN": 0.289, "LAK": 0.289, "HSE06": 0.291}, "η": {"r²SCAN": 0.02, "LAK": 0.02, "HSE06": 0.02}}, {"nucleus": "¹⁷O of atom 89", "is": "a hydroxyl's O", "neighbours_(and_how_many_O_each_metal_has)": "Zn at 2.03 Å (4 O), Zn at 2.07 Å (5 O), In at 2.35 Å (6 O); H at 0.970 Å", "from_the_defect_Å": 0.97, "in_the_perfect_film": "Zn at 1.89 Å (4 O), Zn at 1.91 Å (4 O), In at 2.11 Å (6 O)", "moved_from_there_Å": 0.11, "in_the_perfect_film_in_r²SCAN": {"C_Q_MHz": 4.8, "η": 0.32}, "C_Q_MHz": {"r²SCAN": -6.01, "LAK": -6.4, "HSE06": -5.98}, "η": {"r²SCAN": 0.33, "LAK": 0.3, "HSE06": 0.31}}, {"nucleus": "⁶⁷Zn of atom 54", "is": "the most changed metal within 4 Å", "neighbours": "O at 1.89, 2.04, 2.07, 2.11 and 2.37 Å; nearest metal Zn at 2.93 Å", "from_the_defect_Å": 2.5, "in_the_perfect_film": "O at 1.91, 1.91, 2.09 and 2.13 Å; nearest metal Zn at 2.95 Å", "moved_from_there_Å": 0.13, "in_the_perfect_film_in_r²SCAN": {"C_Q_MHz": -22.9, "η": 0.42}, "C_Q_MHz": {"r²SCAN": -17.6, "LAK": -17.9, "HSE06": -18.2}, "η": {"r²SCAN": 0.15, "LAK": 0.15, "HSE06": 0.15}}], "other_atoms_within_4_Å": {"columns": "the atom (and its neighbours), its distance from the defect in Å, C_Q in MHz in the perfect film in r²SCAN, the same here in r²SCAN, LAK and HSE06, and η here in r²SCAN", "rows": ["O 87 (In3) 2.41 5.06 4.84 4.36 5.16 0.65", "In 2 (6 O) 2.48 -119 257 256 268 0.66", "Zn 69 (4 O) 2.52 -19.4 13.7 14.0 13.9 0.58", "O 156 (In2Ga) 2.58 3.72 3.50 3.21 3.71 0.72", "O 102 (Ga2Zn2) 2.76 2.30 2.21 2.02 2.33 0.66", "Ga 24 (4 O) 2.84 15.5 15.0 15.1 15.6 0.53", "O 99 (GaZn3, was GaZn2) 2.87 4.12 3.77 3.59 3.89 0.34", "Zn 68 (4 O) 3.08 -18.4 -18.3 -18.6 -19.1 0.89", "In 9 (5 O) 3.27 228 188 186 195 0.10", "O 104 (GaZn2) 3.28 3.31 3.07 2.85 3.18 0.94", "O 149 (In2Zn2) 3.30 3.34 3.18 2.98 3.32 0.81", "O 116 (In2Zn2) 3.32 0.84 0.78 0.82 0.81 0.54", "O 76 (InGaZn2) 3.34 -2.79 2.80 2.58 2.92 0.82", "Zn 49 (4 O) 3.35 -27.9 -29.5 -29.7 -31.1 0.47", "O 127 (In2Zn) 3.57 4.57 4.60 4.06 4.89 0.56", "Zn 52 (4 O) 3.59 19.1 20.8 21.0 21.0 0.46", "In 16 (5 O) 3.63 -172 -182 -179 -193 0.55", "Ga 46 (4 O) 3.67 26.3 26.0 26.4 27.0 0.55", "O 84 (GaZn3) 3.81 -1.62 -1.36 -1.29 -1.41 0.61", "O 131 (In3Ga) 3.87 1.97 1.86 1.74 2.00 0.72", "O 96 (Ga2Zn2) 3.93 4.09 3.99 3.70 4.16 0.38", "O 91 (In2Ga) 3.98 4.40 4.62 4.37 4.87 0.57"]}, "run_times": ["r²SCAN ground state, with core levels and field gradients, in VASP, 2 runs (168 to 169 atoms): 669 to 1,881 s each on 16 vCPUs (AMD EPYC, Intel Xeon).", "LAK ground state, with core levels and field gradients, in VASP (169 atoms): 702 s on 16 vCPUs (AMD EPYC).", "HSE06 ground state, with core levels and field gradients, in VASP (169 atoms): 3,061 s on 16 vCPUs (Intel Xeon)."]}